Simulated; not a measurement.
{"formula": "CuMn3O8", "space_group": "R-3m", "property": "relaxed structure and formation energy", "method": {"name": "r²SCAN+U (U = 1.7 eV on Mn)", "program": "dft", "known_error": "On oxides and halides with a U in our tests, it missed measured formation enthalpies by 0.03 eV per atom and volumes by 1% on average. Its competing phases and elements may have used any of our builds. Put on one zero, their energies agreed within 0.13 meV per atom in nine of ten, but about one magnetic run in fifty ended in another state."}, "notes": ["A learned potential took the relaxation's first steps, and DFT finished it. No distortion of lower symmetry was looked for, except any that an order of spins or orbitals brings, so the crystal may be unstable against one.", "The hull is built from a list of measured and predicted phases of these elements, in the same method. Most of those were relaxed by a learned potential and then loosely by DFT, which in a few left the potential's cell as it was.", "The energies of the metals with a U, and of O₂, F₂ and Cl₂, each have a shift that is fitted to measured formation enthalpies.", "A label such as O1 counts that element's sites, in the structure's order.", "The formation energy is relative to fcc Cu, Mn's fitted energy and O₂'s fitted energy.", "The relaxed crystal is itself among the listed phases, one from the Materials Project.", "r²SCAN binds monovalent Cu in oxides too weakly against divalent Cu and the metal, by about 0.1 eV for each Cu atom in our test against measurement. So it makes Cu₂O unstable against CuO and Cu, though the real one is stable.", "r²SCAN+U can choose the wrong magnetic order, or give one to a crystal that really has none."], "caution": "Some of these results are doubtful; see the notes after them.", "values": {"formation_energy_eV_per_atom": -1.382, "energy_above_hull_meV_per_atom": 141, "band_gap_eV": 0.0, "states_at_fermi_level_per_eV_per_atom": 0.06, "unenhanced_sommerfeld_coefficient_mJ_per_K2_per_mol_of_atoms": 0.14, "density_g_per_cm3": 4.5, "volume_Å3_per_atom": 10.95, "magnetic_order": "antiferromagnetic", "kind_of_order_is_decided_in_this_method": true, "net_moment_μB_per_formula_unit": 0.0, "dimensions_of_bonding": 3, "is_polar": false, "nearest_neighbours_Å": {"Mn–O": 1.9, "Cu–O": 1.93}, "neighbours": {"Cu": "6 O at 1.93 Å [CuO₆ octahedron, angles 82 to 98°]", "Mn": "6 O (4 at 1.90 and 2 at 1.91 Å) [MnO₆ octahedron, angles 83 to 97°]", "O1": "3 Mn at 1.91 Å", "O2": "2 Mn at 1.90 Å and 1 Cu at 1.93 Å"}, "shortest_distances_of_other_pairs_Å": {"Mn–Mn": 2.84, "Cu–Mn": 2.86}, "lowest_mixture_of_other_formulas": [{"formula": "MnO2", "space_group": "P4_2/mnm", "share_of_atoms": 0.75, "formation_energy_eV_per_atom": -1.836, "structure_is_from": "the Materials Project"}, {"formula": "Cu3O4", "space_group": "P2_1/c", "share_of_atoms": 0.194, "formation_energy_eV_per_atom": -0.753, "structure_is_by_analogy": true}, {"formula": "O2", "share_of_atoms": 0.056}], "energy_above_that_mixture_meV_per_atom": 141}, "structure": {"cell": {"a": 5.687, "c": 14.069}, "sites": [["Cu", "3a", 0, 0, 0], ["Mn", "9d", 0.5, 0, 0.5], ["O", "6c", 0, 0, 0.2357], ["O", "18h", 0.1487, 0.8513, 0.0899]], "relaxed_in": "r²SCAN+U (U = 1.7 eV on Mn)", "before_relaxation": {"source": "a calculated one from the Alexandria database", "space_group": "R-3m", "cell": {"a": 5.815, "c": 14.327}, "sites": [["Cu", "3a", 0, 0, 0], ["Mn", "9d", 0.5, 0, 0.5], ["O", "6c", 0, 0, 0.2353], ["O", "18h", 0.1477, 0.8523, 0.0898]]}}, "notes_on_the_results": {"notes": ["The states at the Fermi level are averaged over about 0.1 eV. Its bands overlap so little that this average may be what gives it most of them, so they and the Sommerfeld coefficient are only rough.", "Through its 6 O, Cu shares edges with 6 Mn. Through its 6 O, Mn shares edges with 2 Cu and 4 Mn.", "Another structure of this formula, one from the Materials Project in space group R-3m too but with its atoms arranged differently, lies 9 meV per atom below the crystal. That structure has a formation energy of −1.391 eV per atom and 10.9 Å³ per atom, and is listed with 12 atoms in its primitive cell. On its own mesh of k-points, that structure's gap is zero in r²SCAN+U (a full calculation may find another magnetic order, and a gap that differs by about 1 eV).", "In its magnetic order, a distortion strains the crystal by up to 1.2% and shifts atoms by up to 0.05 Å, which is averaged out in the structure that is given. Before that averaging, Mn has 6 O (2 at 1.89, 2 at 1.90 and 2 at 1.91 Å).", "Occupations of the d shells' natural orbitals, out of 1 for each spin, with U = 1.7 eV on Mn: Mn, majority 0.99 × 2, 0.98, 0.51, 0.50 and minority 0.33 × 2, 0.14, 0.11, 0.10.", "The electrons with a U may settle in several states, and this is the lowest that a search found in this cell.", "It has no gap, as the valence and conduction bands overlap, by at least 0.06 eV.", "The crystal comes out as a metal with its U, which suits insulators: a U favours moments, and an order of charges or orbitals that would open a gap can be missed."]}, "run_times": {"relaxation_and_ground_state": ["The learned potential PET-OMat, first guess at the structure, which DFT may not use (12 atoms): 13 s on 4 vCPUs (AMD EPYC).", "r²SCAN+U single point, 34 runs: from 9 s (12 atoms, 5×5×5 k-mesh, spin-polarised, light settings) to 39 s (12 atoms, 4×4×4 k-mesh, spin-polarised) on 4 vCPUs (AMD EPYC), summing to 11 min.", "r²SCAN+U single point, 31 runs (spin-polarised): from 8 s (12 atoms, 5×5×5 k-mesh, light settings) to 57 s (24 atoms, 392 k-points) on 16 vCPUs (AMD EPYC), summing to 8.5 min.", "r²SCAN+U search for the lowest filling of the orbitals, 3 runs (spin-polarised, light settings): from 11 s (12 atoms, 16 k-points) to 22 s (24 atoms, 15 k-points) on 4 vCPUs (AMD EPYC), summing to 51 s.", "r²SCAN+U single point, 9 runs (12 atoms): from 11 s (5×5×5 k-mesh, light settings) to 47 s (4×4×4 k-mesh, spin-polarised) on 4 vCPUs (AMD EPYC), summing to 4.5 min.", "r²SCAN+U single point, 2 runs (24 atoms, 100 k-points, spin-polarised, light settings): 23 s to 2.3 min each on 16 vCPUs (AMD EPYC).", "r²SCAN+U relaxation, 8 runs (spin-polarised): from 13 s (12 atoms, 300 k-points, 2 steps) to 89 s (24 atoms, 168 k-points, 2 steps) on 16 vCPUs (AMD EPYC), summing to 5.3 min.", "r²SCAN+U single point with band energies, 3 runs (24 atoms, 392 k-points, spin-polarised): from 52 s (bands at 20 k-points) to 1.9 min (bands at 229 k-points) on 16 vCPUs (AMD EPYC), summing to 3.7 min.", "Together these used 6.5 vCPU-hours."]}}